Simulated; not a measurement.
{"material": "amorphous Hf₇₈Al₂₂ oxide", "family": "amorphous high-κ oxides", "design": {"base": "Hf", "second": "Al", "second_percent": 22, "third": null, "third_percent": 0, "fourth": null, "fourth_percent": 0, "nitrogen": 0}, "nominal_atomic_percent": {"Al": 7.61, "Hf": 26.99, "O": 65.4}, "method": "The learned potential PET-MAD-S 1.6 cooled 6 melts of about 103 atoms (starting temperature 4100 to 4500 K) at 90 to 99 K/ps, with its pressure corrected to DFT's, to 45% of their starting temperature, and then to 300 K in a few ps. r²SCAN+rVV10 then relaxed each glass's atoms and volume at 0 K. Springs kept the hot anions from pairing. So fast a quench leaves more disorder than a real glass has, and the composition may really crystallise or unmix. VASP then calculated the cells in r²SCAN+rVV10 at one k-point, without spin. A cell counts as relaxed if no force is over 0.15 eV/Å. A learned potential proposes how the ions follow a strain or a field, and directions in which it slides are pinned. That can leave one cell's modulus a fifth too high. The moduli are Voigt's averages, an upper bound. Neighbours are counted within 1.32 times the cation's usual distance to its three nearest anions, and their means are over the cations. The mean bond length averages each kind of bond's median. The formation energy is from the elements' crystals and molecules, whose runs had their own cutoff and k-meshes, with no correction. The electrons' responses are plain r²SCAN's. The spectrum is of independent electrons on a finer mesh, with the empty bands raised by HSE06's shift. Tauc's line is fitted where α is 30,000 to 200,000 per cm, and no gap is given where it ends well below the cells' lowest transitions. The index is at 633 nm, from ε∞ in a finite field, with that spectrum's dispersion.", "check_against_measurements": {"summary": "Against measurements on dense films and bulk glasses of oxides and oxynitrides, this method's mean error, and its root-mean-square error in a change, were: density 1% low and 5% (45 cases); Young's modulus 18% low and 21% (29 cases); index 1% high and 3% (34 cases); dielectric constant κ 3% low and 37% (76 cases); Tauc gap 13% low and 23% (31 cases, and 1 with no value). Over amorphous materials of all sorts, they were 1% high and 2% for 50 bond lengths, and 1% high and 13% for 53 coordination numbers. No formation energy or thermal conductivity was compared.", "properties": {"density": {"bar": "met", "least_change_taken_as_resolved": "12%"}, "Young's modulus": {"bar": "missed, with an error in a change of 21% (23% among films), against a bar of 11% and 64% for predicting no change", "least_change_taken_as_resolved": "26%"}, "refractive index": {"bar": "missed, with an error in a change of 4.1% among films, against a bar of 3.5% and 19% for predicting no change", "least_change_taken_as_resolved": "7%"}, "dielectric constant κ": {"bar": "missed, with an error in a change of 37% (45% among films), against a bar of 15% and 90% for predicting no change", "least_change_taken_as_resolved": "57%"}, "Tauc gap": {"bar": "missed, with an error in a change of 23%, against a bar of 9% and 39% for predicting no change", "least_change_taken_as_resolved": "26%"}, "mean bond length": {"bar": "missed, with an error in a change of 2.7% among films, against a bar of 2% and 22% for predicting no change", "least_change_taken_as_resolved": "4%"}, "mean coordination number": {"bar": "missed, with an error in a change of 13% (15% among films), against a bar of 10% and 69% for predicting no change", "least_change_taken_as_resolved": "17%"}}}, "density_g_per_cm3": {"mean": 8.482, "standard_error": 0.128, "cells": 6}, "youngs_modulus_gpa": {"mean": 161.7, "standard_error": 6.148, "cells": 6}, "refractive_index": {"mean": 2.03, "standard_error": 0.021, "cells": 4}, "static_dielectric_constant": {"mean": 17.443, "standard_error": 0.994, "cells": 4}, "tauc_gap_ev": {"mean": 5.493, "standard_error": 0.104, "cells": 4}, "mean_coordination": {"mean": 6.145, "standard_error": 0.07, "cells": 6}, "mean_bond_length_angstrom": {"mean": 2.061, "standard_error": 0.005, "cells": 6}, "formation_energy_ev_per_atom": {"mean": -3.631, "standard_error": 0.008, "cells": 6}, "reuss_lower_bound_on_youngs_modulus_gpa": 148.669, "neighbours": {"Al": {"O": {"number": 4.917, "median_distance_angstrom": 1.837}}, "Hf": {"O": {"number": 6.5, "median_distance_angstrom": 2.11}}, "O": {"Al": {"number": 0.584, "median_distance_angstrom": 1.837}, "Hf": {"number": 2.671, "median_distance_angstrom": 2.11}}}, "spectrum": {"note": "Near and below the gap it includes the defect states that so fast a quench leaves.", "photon_energy_ev": [4.5, 5.0, 5.5, 6.0, 6.5, 7.0, 7.5, 8.0, 8.5], "epsilon_2": [0.0, 0.002, 0.057, 0.284, 0.934, 2.086, 3.433, 4.449, 4.859]}, "notes_on_the_results": {"remarks": ["HSE06's highest filled and lowest empty levels at Γ, which may be a defect's, lie 5.58, 5.27, 5.41, 4.97 eV apart in the cells. It puts the six levels on each side of the gap 1.13 eV further apart, on average, than r²SCAN does.", "Tauc's line is fitted to the cells' mean r²SCAN spectrum of independent electrons, raised by that much, where α is 30,000 to 200,000 cm⁻¹. α first reaches 10,000 cm⁻¹ at 5.65 eV and 100,000 cm⁻¹ at 6.45 eV.", "The cells' own indices are 1.975, 2.032, 2.075, 2.036, and those cells' mean density is 8.497 g/cm³."]}, "run_times": ["melt and quench on the learned potential PET-MAD-S 1.6 (with VASP's single points, to correct its pressure), 5 runs (101 to 104 atoms): 5,111 to 7,971 s each on 4 vCPUs (AMD EPYC).", "r²SCAN+rVV10 relaxation in VASP, 6 runs (101 to 104 atoms): 282 to 773 s each on 16 vCPUs (AMD EPYC).", "r²SCAN response to a field in VASP, 4 runs (101 to 104 atoms): 739 to 1,654 s each on 16 vCPUs (AMD EPYC, Intel Xeon).", "r²SCAN+rVV10 force constants in VASP, 4 runs (101 to 104 atoms): 482 to 807 s each on 16 vCPUs (AMD EPYC, Intel Xeon).", "r²SCAN+rVV10 elastic constants in VASP, 6 runs (101 to 104 atoms): 769 to 1,185 s each on 16 vCPUs (AMD EPYC, Intel Xeon).", "HSE06 levels in VASP, 4 runs (101 to 104 atoms): 216 to 377 s each on 16 vCPUs (AMD EPYC, Intel Xeon).", "r²SCAN optical spectrum in VASP, 4 runs (101 to 104 atoms): 528 to 768 s each on 16 vCPUs (AMD EPYC, Intel Xeon).", "melt and quench on the learned potential PET-MAD-S 1.6 (104 atoms): 3,238 s on 4 vCPUs (Intel Xeon)."]}